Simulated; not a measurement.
{"formula": "ThNi5", "space_group": "P6/mmm", "property": "magnetic ground state among collinear orders", "method": {"name": "r²SCAN", "program": "dft", "known_error": "On metals of V to Ni other than oxides and halides in our tests, it told rightly whether a magnet has a net moment or is an antiferromagnet in 82 of 96, made strong magnets' net moments 14% too large on average, and gave moments to 13 of 22 that have no magnetic order. Its competing phases and elements may have used one too. Put on one zero, their energies agreed within 0.13 meV per atom in nine of ten, but about one magnetic run in fifty ended in another state."}, "notes": ["The moments are spins alone, and a site's is that within a sphere whose radius is about 0.4 of its atom's shortest bond.", "A label such as Ni1 counts that element's sites, in the structure's order.", "The values with spin–orbit coupling rest on a further run, with no atom moved and the spins started along c. All the others leave it out.", "Moments that are too large can reverse the polarisation's sign, as they do in iron.", "In our tests r²SCAN made most magnetic metals' net moments too large, a few by over half. A weak moment can be several times too large, and even a large one may not be real."], "caution": "Some of these results are doubtful; see the notes after them.", "structure": {"cell": {"a": 4.905, "c": 3.951}, "sites": [["Th", "1a", 0, 0, 0], ["Ni", "2c", "1/3", "2/3", 0], ["Ni", "3g", 0.5, 0, 0.5]], "relaxed_in": "r²SCAN", "starting_structure": "a measured one from the Crystallography Open Database"}, "values": {"magnetic_order": "ferromagnetic", "kind_of_order_is_decided_in_this_method": true, "net_moment_μB_per_formula_unit": 1.35, "magnetisation_T": 0.19, "site_moments_μB": {"Th": -0.08, "Ni1": 0.25, "Ni2": 0.4}, "spin_polarisation_at_fermi_level_percent": -49, "with_spin_orbit": {"sizes_of_spin_moments_μB": {"Ni": {"from": 0.24, "to": 0.37}}, "net_spin_moment_μB_per_formula_unit": 1.22}, "without_it_on_the_same_k_points": {"sizes_of_spin_moments_μB": {"Ni": {"from": 0.24, "to": 0.38}}, "net_spin_moment_μB_per_formula_unit": 1.23}, "list_of_orders": [{"order": "parallel spins", "energy_meV_per_magnetic_atom": 0}, {"order": "spins opposed in 1/3 of the Ni1–Ni1 pairs at 2.83 Å (0.2 μB on only 2/5 of the Ni)", "energy_meV_per_magnetic_atom": 15.0}, {"order": "no moments", "energy_meV_per_magnetic_atom": 16.1}]}, "ground_state": {"method": "r²SCAN", "program": "dft", "energy_above_hull_meV_per_atom": 0}, "notes_on_the_results": {"notes": ["By their coarse meshes of k-points, the list's energies can be several meV off.", "The polarisation is averaged over about 0.1 eV, and is negative since it favours the minority spin.", "DFT often gives a metal weak moments that the real one lacks, so this one's may not be real.", "This is the lowest state found from 11 collinear starts. The list's distances and energies, per Ni, are from rougher runs with fewer k-points, on the structure relaxed from parallel spins. With the full k-points, and relaxed only where that promised a gain, the best other state lies 15.6 meV per Ni higher."]}}